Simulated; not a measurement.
{"formula": "NaErP2S6", "space_group": "P-1", "property": "dielectric response", "method": {"name": "r²SCAN perturbation theory, at 0 K", "program": "our DFT code", "known_error": "In our tests against measurements, in r²SCAN, electronic permittivities of main-group and closed-shell compounds were typically 4% too high (65 crystals), and static ones under 20 were 4% off (85, mostly measured at room temperature), but no tested crystal had 4f in the core without being an oxide."}, "notes": ["The indices and the reflectance, at normal incidence, hold well below the gap and above the vibrations, and the polarisability is by Clausius and Mossotti's relation. A single permittivity is a mean over directions, and the single index and the reflectance follow from the mean electronic permittivity. The principal indices are listed lowest first, and the birefringence is their spread.", "Tensors have x along a and y in the plane of a and b, and a Born tensor is that of the atom at its site's listed position, with a row for each direction of the field. An element's sites are numbered in the structure's order.", "The listed frequencies are harmonic, at Γ and transverse, with each degenerate set given once. Stability away from Γ wasn't calculated.", "The remaining notes are on the crystal's structure and ground state.", "Er is calculated as trivalent, with its 4f electrons held in the core, so their moment and levels are left out. Its PAW file is pslibrary's, regenerated with an added f projector that was set by agreement with VASP.", "The gap in r²SCAN is usually too narrow, but the 4f levels that are left out, above all Pr's and Tb's, can really lie inside a wide gap, and make the real one narrower still."], "values": {"static_permittivity": 9.83, "electronic_permittivity": 4.94, "ionic_permittivity": 4.9, "refractive_index": 2.22, "principal_refractive_indices": [2.143, 2.161, 2.355], "birefringence": 0.212, "reflectance_below_the_gap": 0.144, "electronic_polarisability_Å3_per_formula_unit": 30.3, "static_permittivity_tensor": [[9.22, 0.5, 1.42], [0.5, 8.1, -1.01], [1.42, -1.01, 12.2]], "electronic_permittivity_tensor": [[4.66, 0, -0.04], [0, 4.91, -0.44], [-0.04, -0.44, 5.24]], "born_charges_e": [{"site": "Na", "mean": 1.31, "tensor": [[1.48, -0.17, -0.05], [-0.1, 1.3, 0.05], [0.04, 0.17, 1.16]]}, {"site": "Er", "mean": 3.4, "tensor": [[3.07, -0.24, -0.23], [0.24, 3.32, -0.33], [0.16, -0.79, 3.81]]}, {"site": "P1", "mean": 2.12, "tensor": [[2.14, 0.12, -0.04], [-0.1, 1.8, -0.44], [-0.26, -0.61, 2.44]]}, {"site": "P2", "mean": 2.12, "tensor": [[1.52, -0.11, -0.22], [-0.37, 2.56, -1.16], [-0.23, -0.66, 2.27]]}, {"site": "S1", "mean": -1.52, "tensor": [[-1.78, 0.25, -0.42], [0.29, -0.79, 0.06], [-0.41, 0.07, -1.99]]}, {"site": "S2", "mean": -1.52, "tensor": [[-1.45, -0.21, 0.6], [-0.11, -1.63, 0.66], [0.5, 0.67, -1.46]]}, {"site": "S3", "mean": -1.45, "tensor": [[-1.42, -0.04, 0.18], [-0.17, -1.44, 0.59], [0.11, 0.35, -1.48]]}, {"site": "S4", "mean": -1.46, "tensor": [[-1.67, 0.19, 0.24], [0.19, -1.12, 0.14], [0.19, 0.27, -1.58]]}, {"site": "S5", "mean": -1.56, "tensor": [[-1.01, 0.36, 0.1], [0.38, -2.18, -0.22], [0.1, -0.24, -1.47]]}, {"site": "S6", "mean": -1.46, "tensor": [[-0.87, -0.16, -0.16], [-0.26, -1.8, 0.64], [-0.19, 0.77, -1.7]]}], "infrared_active_frequencies_cm-1": [58, 66, 81, 97, 106, 118, 124, 134, 136, 146, 160, 163, 177, 194, 210, 226, 245, 267, 273, 283, 293, 445, 455, 574, 593, 604, 624], "permittivity_that_each_adds": [0.38, 1.18, 0.12, 0.45, 0.12, 0.48, 0.21, 0.0, 0.33, 0.12, 0.42, 0.03, 0.03, 0.01, 0.1, 0.03, 0.04, 0.08, 0.02, 0.23, 0.12, 0.04, 0.05, 0.05, 0.04, 0.2, 0.0], "other_optical_frequencies_cm-1": [54, 66, 77, 85, 93, 107, 123, 137, 145, 155, 166, 169, 181, 197, 218, 223, 225, 239, 260, 274, 278, 288, 385, 390, 548, 559, 571, 588, 602, 613], "highest_polar_longitudinal_frequency_cm-1": 639}, "structure": {"cell": {"a": 6.901, "b": 7.11, "c": 9.154, "alpha": 86.94, "beta": 88.1, "gamma": 87.94}, "sites": [["Na", "2i", 0.032, 0.1039, 0.2235], ["Er", "2i", 0.4754, 0.6189, 0.2469], ["P", "2i", 0.1498, 0.5386, 0.5268], ["P", "2i", 0.4339, 0.8922, 0.9351], ["S", "2i", 0.1532, 0.5325, 0.7479], ["S", "2i", 0.1987, 0.7903, 0.4256], ["S", "2i", 0.2054, 0.7984, 0.0596], ["S", "2i", 0.3337, 0.3362, 0.4474], ["S", "2i", 0.3573, 0.3188, 0.0614], ["S", "2i", 0.3715, 0.0219, 0.7412]], "relaxed_in": "r²SCAN", "starting_structure": "a calculated one from the Materials Project"}, "ground_state": {"method": "r²SCAN", "program": "our DFT code", "energy_above_hull_meV_per_atom": 0, "magnetic_order_without_4f_moments": "none"}, "notes_on_the_results": {"notes": ["Of the 4.90 that the ions add to the mean permittivity, 1.18 comes from the vibration at 66 cm⁻¹ (kinetic energy 67% Na and 26% S), 0.48 from that at 118 cm⁻¹ (52% Na, 32% S and 13% P) and 0.45 from that at 97 cm⁻¹ (61% S, 17% P and 16% Er). The lowest vibration that adds 0.1 or more is at 58 cm⁻¹ (41% S, 28% Na and 22% Er), and adds 0.38. The polar vibrations' mean frequency, weighted by what each adds and taken over inverse squares, is 94 cm⁻¹.", "The lowest optical vibration's kinetic energy is 72% Er and 22% S, and the highest one's 61% P and 39% S.", "The structure's symmetry forbids piezoelectricity."]}, "run_times": {"this_property": ["Our DFT code, r²SCAN DFPT Γ-point phonons, permittivity and Born charges with their ground state (20 atoms, 24 k-points, 192-point k-mesh for the field's response in a reduced basis): 9.4 min on 16 vCPUs (AMD EPYC)."]}}